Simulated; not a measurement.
{"formula": "PrVO4", "space_group": "I4_1/amd", "property": "electronic permittivity and Born charges", "method": {"name": "HSE06 perturbation theory, with the ions held, on the structure from r²SCAN", "program": "our DFT code", "known_error": "In our tests of HSE06 on 19 crystals without moments, the electronic permittivity was typically 2% from the measured one, and at worst 35% too low, but no tested crystal had 4f in the core."}, "notes": ["The indices and the reflectance, at normal incidence, hold well below the gap and above the vibrations, and the polarisability is by Clausius and Mossotti's relation. A single permittivity is a mean over directions, and the single index and the reflectance follow from the mean electronic permittivity. The principal indices are listed lowest first, and the birefringence is their spread.", "Tensors have x along a and y in the plane of a and b, and a Born tensor is that of the atom at its site's listed position, with a row for each direction of the field.", "The structure's stability wasn't tested in HSE06.", "The remaining notes are on the crystal's structure and ground state.", "Pr is calculated as trivalent, with its 4f electrons held in the core, so their moment and levels are left out. Its PAW file is pslibrary's, regenerated with an added f projector that was set by agreement with VASP.", "Pr's filled 4f level can really lie above the anions' bands, and narrow the gap greatly.", "The gap in r²SCAN is usually too narrow, unless a real 4f level lies inside it."], "caution": "The crystal's structure or ground state is in some doubt; see the notes after the results.", "structure": {"origin_choice": 2, "cell": {"a": 7.415, "c": 6.479}, "sites": [["Pr", "4a", 0, 0.75, 0.125], ["V", "4b", 0, 0.25, 0.375], ["O", "16h", 0, 0.0717, 0.2075]], "relaxed_in": "r²SCAN", "starting_structure": "a calculated one from the Materials Project"}, "values": {"electronic_permittivity": 3.7, "refractive_index": 1.92, "principal_refractive_indices": [1.857, 1.857, 2.049], "birefringence": 0.192, "reflectance_below_the_gap": 0.1, "electronic_polarisability_Å3_per_formula_unit": 10.1, "electronic_permittivity_tensor": [[3.45, 0, 0], [0, 3.45, 0], [0, 0, 4.2]], "born_charges_e": [{"site": "Pr", "mean": 4.47, "tensor": [[4.16, 0, 0], [0, 4.16, 0], [0, 0, 5.07]]}, {"site": "V", "mean": 3.94, "tensor": [[3.44, 0, 0], [0, 3.44, 0], [0, 0, 4.94]]}, {"site": "O", "mean": -2.1, "tensor": [[-0.78, 0, 0], [0, -3.02, -1.19], [0, -1.23, -2.5]]}]}, "ground_state": {"method": "r²SCAN", "program": "our DFT code", "energy_above_hull_meV_per_atom": 0, "magnetic_order_without_4f_moments": "none"}, "notes_on_the_results": {"notes": ["The remaining notes are on the crystal's structure and ground state.", "Learned potentials relaxed some other structures of this formula and put them higher, and DFT didn't calculate them, so one may still be lower."]}, "run_times": {"this_property": ["Our DFT code, HSE06 single point (12 atoms, 3×3×3 k-mesh): 22 s on 16 vCPUs (AMD EPYC).", "Our DFT code, HSE06 DFPT permittivity and Born charges with their ground state (12 atoms, 3×3×3 k-mesh): 1.8 min on 16 vCPUs (AMD EPYC).", "Together these used 34 vCPU-minutes."]}}